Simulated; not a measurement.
{"formula": "AgCuGa2O4", "space_group": "P-6m2", "property": "lattice thermal conductivity", "of": {"temperature_K": 300}, "method": {"name": "the phonons' Boltzmann equation with three-phonon, four-phonon and isotope scattering, and wave-like tunnelling between branches, on forces from r²SCAN", "program": "The DFT code, phono3py 4.13 and FourPhonon 1.3, with our own scripts for the force constants", "known_error": "In our test of r²SCAN near 300 K on 44 crystals that are bonded in three dimensions, it lay typically 13% above single crystals' measured values and 50% above polycrystals', and one in ten was off by a factor of 2."}, "notes": ["Ag and Cu are ordered here on sites with like surroundings, over which a real sample may mix them at random. The conductivity is the ordered model's. Scattering by disorder is left out, so the disordered alloy's may be several times lower, above all where it mixes unlike masses.", "The conductivity is a mean over directions, for the perfect lattice as it is at 0 K, whether or not that survives to this temperature.", "The force constants were fitted to the forces in 108 randomly displaced supercells, with Born charges found by perturbation theory with r²SCAN.", "The strongest bonds set the cubic forces' share, which says little of a loosely held atom.", "The carriers' medians are weighted by the heat that each mode carries, and that of the free path needn't be the product of the other two. These medians follow whichever modes still carry the heat, so more scattering can raise them.", "Branches are counted from the lowest at each wavevector.", "The phonons' mesh has 1,445 wavevectors, and a listed mode's share of the heat is that of all its equivalent wavevectors together. The modes nearest Γ also stand for the longer waves that the mesh misses, so their shares, and those of the lowest frequencies, depend on the mesh.", "Tunnelling between branches is in the conductivity, and is left out of the shares of the heat and of the medians.", "The grains' walls are taken to scatter every phonon. The values by axis within one grain have the bulk crystal's tunnelling.", "An element's sites are numbered in the order in which the structure lists them.", "Wavevectors q are in the reciprocal axes of the conventional cell.", "The remaining notes are on the crystal's structure and ground state.", "r²SCAN binds monovalent Cu in oxides too weakly against divalent Cu and the metal, by about 0.1 eV for each Cu atom in our test against measurement. So it makes Cu₂O unstable against CuO and Cu, though the real one is stable.", "r²SCAN puts Cu's and Ag's filled d levels too high, so such a compound's gap is typically 0.8 to 1.5 eV too narrow, and can close."], "values": {"conductivity_W_per_m_K": 23, "conductivity_by_axis_W_per_m_K": {"a": 20, "b": 20, "c": 28}, "isotopically_pure_conductivity_W_per_m_K": 23, "conductivity_in_100_nm_grains_W_per_m_K": 13, "conductivity_by_axis_within_one_100_nm_grain_W_per_m_K": {"a": 13, "b": 13, "c": 13}, "frequency_below_which_heat_is_carried_in_100_nm_grains_cm-1": {"50%": 119, "90%": 260}, "percent_of_heat_by_the_lowest_three_branches_in_100_nm_grains": 25, "lattice_thermal_diffusivity_mm2_per_s": 8.0, "isochoric_heat_capacity_MJ_per_m3_K": 2.84, "heat_carriers": {"median_free_path_nm": 67, "median_speed_km_per_s": 3.6, "median_lifetime_ps": 21, "percent_of_heat_capacity_that_carries_half_the_heat": 1.7}, "frequency_below_which_heat_is_carried_cm-1": {"50%": 82, "90%": 204}, "percent_of_heat_by_frequency_cm-1": {"0 to 50": 23, "50 to 100": 35, "100 to 150": 20, "150 to 200": 11, "200 to 250": 4, "250 to 300": 2, "over 300": 5}, "percent_of_heat_by_branch": {"1": 13, "2": 17, "3": 7, "4": 11, "5": 11, "6": 9, "7 to 24": 33}, "modes_that_carry_the_most_heat": [{"branch": 4, "at": "q = (1/17, 0, 1/5)", "equivalent_wavevectors": 12, "frequency_cm-1": 53, "speed_km_per_s": 5.8, "lifetime_ps": 62, "percent_of_heat": 5.3}, {"branch": 1, "at": "q = (1/17, 0, 0)", "equivalent_wavevectors": 6, "frequency_cm-1": 13, "speed_km_per_s": 2.0, "lifetime_ps": 510, "percent_of_heat": 3.5}, {"branch": 5, "at": "q = (0, 0, 1/5)", "equivalent_wavevectors": 2, "frequency_cm-1": 47, "speed_km_per_s": 8.3, "lifetime_ps": 120, "percent_of_heat": 3.3}, {"branch": 2, "at": "q = (2/17, 0, 1/5)", "equivalent_wavevectors": 12, "frequency_cm-1": 50, "speed_km_per_s": 5.2, "lifetime_ps": 58, "percent_of_heat": 3.2}, {"branch": 2, "at": "q = (1/17, 1/17, 1/5)", "equivalent_wavevectors": 12, "frequency_cm-1": 47, "speed_km_per_s": 5.3, "lifetime_ps": 53, "percent_of_heat": 3.1}, {"branch": 7, "at": "q = (1/17, 0, 2/5)", "equivalent_wavevectors": 12, "frequency_cm-1": 96, "speed_km_per_s": 6.8, "lifetime_ps": 27, "percent_of_heat": 2.5}, {"branch": 3, "at": "q = (1/17, 0, 2/5)", "equivalent_wavevectors": 12, "frequency_cm-1": 46, "speed_km_per_s": 3.8, "lifetime_ps": 61, "percent_of_heat": 1.9}, {"branch": 4, "at": "q = (1/17, 0, 2/5)", "equivalent_wavevectors": 12, "frequency_cm-1": 55, "speed_km_per_s": 4.6, "lifetime_ps": 43, "percent_of_heat": 1.7}], "heat_capacity_weighted_anharmonic_linewidth_percent_of_frequency": 1.6, "cubic_forces_at_classical_thermal_displacements_percent_of_harmonic": 16, "four_phonon_percent_of_heat_carrying_phonons_scattering": 8, "tunnelling_percent_of_conductivity": 1}, "structure": {"cell": {"a": 2.976, "c": 11.924}, "sites": [["Ag", "1a", 0, 0, 0], ["Cu", "1d", "1/3", "2/3", 0.5], ["Ga", "2i", "2/3", "1/3", 0.2605], ["O", "2g", 0, 0, 0.1763], ["O", "2h", "1/3", "2/3", 0.3449]], "relaxed_in": "r²SCAN", "starting_structure": "a calculated one from the Open Quantum Materials Database"}, "ground_state": {"method": "r²SCAN", "program": "dft", "energy_above_hull_meV_per_atom": 31, "magnetic_order": "none"}, "notes_on_the_results": {"notes": ["The conductivity would be 14% higher without four-phonon scattering, and unchanged in the relaxation-time approximation.", "Our own correction for the longest sound waves, which phono3py's mesh samples poorly, gives 8% of the conductivity.", "By the fitted force constants, the lowest optical mode at Γ is 45 cm⁻¹, moving the atoms mostly perpendicular to c, with 71% of its kinetic energy on Ga and 29% on O (15% on O1 and 14% on O2); and the lowest mode of the waves that double the cell, at A, is 20 cm⁻¹, moving the atoms mostly perpendicular to c, with 51% of its kinetic energy on Ga, 25% on Cu and 23% on O (12% on O2 and 11% on O1). Under 40 cm⁻¹ the fit can be off by tens of cm⁻¹, and can hide a weak instability.", "A separate calculation of its harmonic spectrum, by frozen waves, found no imaginary mode at its own wavevectors."]}, "run_times": {"this_property": ["Drawing of randomly displaced supercells: 1 s on 4 vCPUs (AMD EPYC).", "r²SCAN single point, 56 runs: from 11 s (24 atoms, 50 k-points) to 25 s (40 atoms, 24 k-points) on 16 vCPUs (AMD EPYC), summing to 15 min.", "r²SCAN single point, 56 runs: from 18 s (24 atoms, 32 k-points) to 53 s (32 atoms, 24 k-points) on 4 vCPUs, summing to 28 min.", "r²SCAN DFPT permittivity and Born charges with their ground state (8 atoms, 363 k-points, further k-points of its own for the field's response): 15 s on 16 vCPUs (AMD EPYC).", "phono3py and FourPhonon, phonon Boltzmann transport with three-phonon scattering and randomly sampled four-phonon processes, after a fit of force constants to given forces (8 atoms, 1,445 three-phonon q-points): 5.5 min on 16 vCPUs (AMD EPYC).", "Together these used 7.4 vCPU-hours."]}}